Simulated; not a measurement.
{"formula": "V3TeCl7", "space_group": "P3m1", "property": "relaxed structure and formation energy", "method": {"name": "r²SCAN+U+rVV10 (U = 1 eV on V)", "program": "dft", "known_error": "On oxides and halides with a U in our tests, it missed measured formation enthalpies by 0.03 eV per atom and volumes by 2% on average. Its competing phases and elements may have used any of our builds. Put on one zero, their energies agreed within 0.13 meV per atom in nine of ten, but about one magnetic run in fifty ended in another state."}, "notes": ["A learned potential took the relaxation's first steps, and DFT finished it. No distortion of lower symmetry was looked for, except any that an order of spins or orbitals brings, so the crystal may be unstable against one.", "The values with spin–orbit coupling rest on a further run, with no atom moved and the spins started along c. All the others leave it out.", "The hull is built from a list of measured and predicted phases of these elements, in the same method. Most of those were relaxed by a learned potential and then loosely by DFT, which in a few left the potential's cell as it was.", "The energies of the metals with a U, and of O₂, F₂ and Cl₂, each have a shift that is fitted to measured formation enthalpies.", "A label such as Cl1 counts that element's sites, in the structure's order.", "The formation energy is relative to V's fitted energy, trigonal Te and Cl₂'s fitted energy.", "Its gap is called direct or indirect in the zone of the magnetic cell, which is twice as large as the crystal's primitive cell and folds its bands.", "In our tests on five chlorides and bromides, the gap in r²SCAN with a U was up to 1.5 eV too narrow.", "r²SCAN+U+rVV10 can choose the wrong magnetic order, or give one to a crystal that really has none."], "caution": "Some of these results are doubtful; see the notes after them.", "values": {"formation_energy_eV_per_atom": -1.287, "energy_above_hull_meV_per_atom": 143, "band_gap_eV": 1.06, "gap_is_direct": false, "least_direct_gap_eV": 1.07, "density_g_per_cm3": 3.27, "volume_Å3_per_atom": 24.41, "magnetic_order": "antiferromagnetic", "kind_of_order_is_decided_in_this_method": true, "net_moment_μB_per_formula_unit": 0.0, "formation_energy_with_spin_orbit_eV_per_atom": -1.287, "band_gap_with_spin_orbit_eV": 0.98, "dimensions_of_bonding": 2, "is_polar": true, "nearest_neighbours_Å": {"V–Cl": 2.39, "V–Te": 2.69}, "neighbours": {"V": "5 Cl (2 at 2.39, 2 at 2.40 and 1 at 2.53 Å) and 1 Te at 2.69 Å [VCl₅Te octahedron, angles 86 to 93°]", "Te": "3 V at 2.69 Å", "Cl1": "3 V at 2.53 Å", "Cl2": "2 V at 2.39 Å (98° apart)", "Cl3": "2 V at 2.40 Å (94° apart)"}, "shortest_distances_of_other_pairs_Å": {"V–V": 3.52}, "lowest_mixture_of_other_formulas": [{"formula": "VCl2", "space_group": "P-3m1", "share_of_atoms": 0.545, "formation_energy_eV_per_atom": -1.623, "structure_is_from": "the Materials Project"}, {"formula": "VCl3", "space_group": "P-1", "share_of_atoms": 0.364, "formation_energy_eV_per_atom": -1.498, "structure_is_from": "the Materials Project"}, {"formula": "Te", "share_of_atoms": 0.091}], "energy_above_that_mixture_meV_per_atom": 143}, "structure": {"cell": {"a": 7.121, "c": 6.113}, "sites": [["V", "3d", 0.1646, 0.8354, 0], ["Te", "1a", 0, 0, 0.2897], ["Cl", "1b", "1/3", "2/3", 0.7637], ["Cl", "3d", 0.4933, 0.5067, 0.2074], ["Cl", "3d", 0.8408, 0.1592, 0.7838]], "relaxed_in": "r²SCAN+U+rVV10 (U = 1 eV on V)", "before_relaxation": {"source": "a calculated one, made by putting other elements into a structure from the Materials Project or the Crystallography Open Database and relaxing it with the learned potential PET-OMat", "space_group": "P3m1", "cell": {"a": 7.03, "c": 6.578}, "sites": [["V", "3d", 0.1555, 0.8445, 0], ["Te", "1a", 0, 0, 0.2863], ["Cl", "1b", "1/3", "2/3", 0.7959], ["Cl", "3d", 0.4934, 0.5066, 0.1875], ["Cl", "3d", 0.8412, 0.1588, 0.7874]]}}, "notes_on_the_results": {"notes": ["Through its 1 Te and 5 Cl, V shares edges with 4 V.", "The strongest bonds, judged by their lengths, form layers, and the shortest contact between those is Te–Cl at 3.60 Å.", "Another structure of this formula, one built by analogy with a form of Nb₃TeCl₇, in space group P-3m1, lies 6 meV per atom below the crystal. That structure has a formation energy of −1.294 eV per atom and 23.9 Å³ per atom, and is listed with 22 atoms in its primitive cell. On its own mesh of k-points, that structure's gap is 0.8 eV in r²SCAN+U+rVV10 (a full calculation may find another magnetic order, and a gap that differs by about 1 eV).", "In its magnetic order, a distortion shifts atoms by up to 0.01 Å, which is averaged out in the structure that is given.", "Occupations of the d shells' natural orbitals, out of 1 for each spin, with U = 1 eV on V: V, majority 0.98, 0.97, 0.39, 0.28, 0.17 and minority 0.25, 0.22, 0.08, 0.06 × 2.", "The electrons with a U may settle in several states, and this is the lowest that a search found in this cell."]}, "run_times": {"relaxation_and_ground_state": ["r²SCAN+U+rVV10 single point, 8 runs: from 12 s (11 atoms, 48 k-points, light settings) to 43 s (11 atoms, 48 k-points, spin-polarised, light settings) on 4 vCPUs (Intel Xeon), summing to 3.5 min.", "r²SCAN+U+rVV10 single point, 14 runs (spin-polarised): from 7 s (22 atoms, 16 k-points, light settings) to 27 s (44 atoms, 12 k-points, light settings) on 16 vCPUs, summing to 3.2 min.", "r²SCAN+U+rVV10 search for the lowest filling of the orbitals, 2 runs (spin-polarised, light settings): 65 s (22 atoms, 8 k-points) and 3.5 min (11 atoms, 18 k-points) on 4 vCPUs (Intel Xeon).", "r²SCAN+U+rVV10 relaxation, 10 runs (spin-polarised): from 13 s (11 atoms, 80 k-points, 2 steps) to 78 s (22 atoms, 36 k-points, 9 steps) on 16 vCPUs, summing to 6.0 min.", "r²SCAN+U+rVV10 single point with band energies, 3 runs (22 atoms, spin-polarised): from 14 s (18 k-points, bands at 13 k-points) to 51 s (108 k-points, bands at 47 k-points) on 16 vCPUs (AMD EPYC), summing to 1.8 min.", "r²SCAN+U+rVV10+SOC single point with band energies (22 atoms, 18 k-points, bands at 13 k-points): 48 s on 16 vCPUs (Intel Xeon).", "Together these used 3.7 vCPU-hours."]}}